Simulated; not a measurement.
{"formula": "TaNb5Ru2", "space_group": "I4/mmm", "property": "plasma frequency and Fermi velocity", "method": {"name": "r²SCAN", "program": "The DFT code and BoltzTraP2 26.3.1", "known_error": "In our tests on 28 metals, its plasma frequencies missed the measured ones by 13% in the median and were mostly too high, most of all in the magnets Fe and FeSn, at 1.7 and 2.6 times the measured."}, "notes": ["BoltzTraP2 interpolated the bands from 351 irreducible k-points. The sums over the Fermi surface are at 300 K, without spin–orbit coupling. The plasma frequency is Drude's, unscreened. All electrons are taken to have one mean free path λ, which isn't calculated. Correlations that make electrons heavier are left out."], "values": {"plasma_frequency_eV": 5.66, "rms_fermi_velocity_1e5_m_per_s": 6.61, "resistivity_times_mean_free_path_1e-16_ohm_m2": 10.9, "lowest_plasma_frequency_eV": 5.45, "highest_plasma_frequency_eV": 5.76, "resistivity_times_mean_free_path_along_best_axis_1e-16_ohm_m2": 10.3, "resistivity_times_mean_free_path_along_worst_axis_1e-16_ohm_m2": 12.2}, "structure": {"cell": {"a": 6.447, "c": 6.436}, "sites": [["Ta", "2a", 0, 0, 0], ["Nb", "2b", 0, 0, 0.5], ["Nb", "8f", 0.25, 0.25, 0.25], ["Ru", "4c", 0, 0.5, 0]], "relaxed_in": "r²SCAN", "starting_structure": "a calculated one from the Alexandria database"}, "ground_state": {"method": "r²SCAN", "program": "dft", "energy_above_hull_meV_per_atom": 28, "magnetic_order": "none"}, "notes_on_the_results": {"notes": ["The plasma frequency is 5.76 eV in the ab plane and 5.45 along c, with a root mean square of 5.66. On their own k-mesh, these sums have 0.47 states per eV and atom at the Fermi level.", "The resistivity times λ is 10.3 × 10⁻¹⁶ Ω m² in the ab plane and 12.2 along c, with a harmonic mean of 10.9."]}, "run_times": {"this_property": ["r²SCAN single point with band energies, 2 runs (8 atoms, 7×7×7 k-mesh): 11 s (bands at 60 k-points) and 20 s (bands at 150 k-points) on 4 vCPUs (AMD EPYC).", "r²SCAN single point with band energies, 3 runs (8 atoms, 7×7×7 k-mesh): from 11 s (bands at 351 k-points) to 17 s (bands at 320 k-points) on 16 vCPUs (AMD EPYC), summing to 40 s.", "BoltzTraP2, band interpolation and Boltzmann transport, 3 runs (8 atoms, 10 bands): from 11 s (351 irreducible k-points) to 13 s (150 irreducible k-points) on 4 vCPUs (AMD EPYC), summing to 36 s.", "Together these used 15 vCPU-minutes."]}}